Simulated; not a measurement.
{"formula": "Zr2FeP", "space_group": "Amm2", "property": "electric field gradients and quadrupole couplings", "method": {"name": "r²SCAN", "program": "dft", "known_error": "In our tests on 74 crystals, none a known magnet or with a U, 83 quadrupole couplings lay typically 10% from the measured ones, but small ones can be far off, and in four salts with nearly degenerate d orbitals Fe's Mössbauer splittings were mostly 1.6 to 3 times too large."}, "notes": ["The gradients are for atoms at rest. Vzz is the tensor's principal value of largest size. A coupling is the size of eQVzz/h, for the isotope's tabulated quadrupole moment Q (Stone, IAEA, INDC(NDS)-0833, 2021). A site's number counts its element's sites in the structure's order.", "The gradients are those of the magnetic state, whose order, uneven filling of the orbitals or slight distortion can give a site a gradient or an asymmetry that the structure's symmetry forbids. Where it makes a site's atoms differ, the largest is given. An NQR line leaves out the hyperfine field of that order, which would split it.", "The remaining notes are on the crystal's structure and ground state.", "r²SCAN puts the magnetic metals Cr, Fe and Co too low in energy beside many of their compounds, so one that has been made can seem unstable, most of all where that element is among its competing phases.", "r²SCAN can give a metal moments that are too large, or that the real one lacks, and can choose the wrong order."], "caution": "Some of these results are doubtful; see the notes after them.", "values": {"sites": {"Zr1": {"Vzz_1e21_V_per_m2": -6.83, "asymmetry": 0.29, "Vzz_axis": "along c (towards a neighbouring Fe)", "isotope": "91Zr", "quadrupole_coupling_size_MHz": 29.1, "highest_NQR_line_MHz": 8.59}, "Zr2": {"Vzz_1e21_V_per_m2": 4.85, "asymmetry": 0.22, "Vzz_axis": "along c (towards a neighbouring P)", "isotope": "91Zr", "quadrupole_coupling_size_MHz": 20.6, "highest_NQR_line_MHz": 6.13}, "Fe": {"Vzz_1e21_V_per_m2": 2.9, "asymmetry": 0.76}, "P": {"Vzz_1e21_V_per_m2": 0.98, "asymmetry": 0.96}}}, "structure": {"cell": {"a": 3.77, "b": 3.629, "c": 9.958}, "sites": [["Zr", "2a", 0, 0, 0], ["Zr", "2b", 0.5, 0, 0.2869], ["Fe", "2a", 0, 0, 0.7223], ["P", "2b", 0.5, 0, 0.5701]], "relaxed_in": "r²SCAN", "starting_structure": "a calculated one from the Alexandria database"}, "ground_state": {"method": "r²SCAN", "program": "dft", "energy_above_hull_meV_per_atom": 92, "magnetic_order": "antiferromagnetic"}, "notes_on_the_results": {"notes": ["At Fe and P, a coarser mesh of k-points may change the gradient by up to a quarter, or by 0.04 × 10²¹ V/m² where it is small.", "Where the asymmetry is near 1, Vzz's sign and axis say little."]}, "run_times": {"this_property": ["r²SCAN single point with electric field gradients, 2 runs (8 atoms, spin-polarised): 81 s (1,400 k-points) and 1.9 min (2,880 k-points) on 16 vCPUs (AMD EPYC)."]}}